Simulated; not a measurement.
{"series": "MoH2Cp2* → MoHCp2* + H* (Cp is cyclopentadienyl, C5H5), on the clean faces of conductors", "what_changes": "the face", "about": "These values are gathered from the members' own records, and the series may have further members that aren't given here. A pair of members is compared in the methods that have both. The methods disagree on it if two put it in opposite orders, each by more than any stated margin, and it's otherwise too close to tell if one is within that margin. Signs are counted likewise. A percentage is null where the mean size is within the margin. Agreement between methods doesn't show that they're right.", "quantities": [{"quantity": "the reaction's energy, in eV", "methods_and_checks": ["Plane-wave PAW DFT. rev-vdW-DF2 made the structures and vibrations, from starts that learned potentials proposed, and r²SCAN+rVV10, optB88-vdW and RPBE are single points on those structures. optB88-vdW is close kin to rev-vdW-DF2, so their agreement shows little, and RPBE has no dispersion, so it binds large fragments too weakly. A star marks what is adsorbed. Each fragment is alone in its cell on a clean face, where a film that grows is crowded and rough. Energies are electronic, with no zero-point energy unless they say so. Against 9 binding energies of H, O and small molecules on Ru, Rh and Ir, derived from measurements, the mean absolute error was 0.33 eV (29% of the mean size) in rev-vdW-DF2, 0.49 (43%) in r²SCAN+rVV10, 0.33 (29%) in optB88-vdW and 0.29 (25%) in RPBE. In rev-vdW-DF2, all of them were too strong. RPBE's error is mostly that of NH₃ and two alkanes, which it binds too weakly or not at all. In rev-vdW-DF2, 7 differences between them of over 0.2 eV (0.61 on average) were 25% off, and 100% had the right sign. So rev-vdW-DF2 missed our pass mark (0.2 eV and 25%, with differences under 50% off and 85% right in sign). Trends between faces are barely tested. No measured case had a halogen, a precursor or a large ligand, or was on Mo or a compound. In all 26 whole reactions that were checked against tabulated enthalpies (of metal halides, carbonyls and RuO₄), all four methods put the way from the gaseous precursor to the film too far uphill, by a mean 1.6 to 1.9 eV a molecule (47% to 57% of the mean size). Their spread doesn't show this error, and how it's shared among the steps is unknown."], "members": [{"member": "Mo(110)", "note": "MoH2Cp2* has a ring that lies on the slab, and holds its Mo by only one carbon, so it's well on the way to splitting. MoHCp2* has a ring that lies on the slab, and holds its Mo by only one carbon, so it's well on the way to splitting.", "rev-vdW-DF2": -0.2, "r²SCAN+rVV10": -0.22, "optB88-vdW": -0.19, "RPBE": -0.21}, {"member": "Mo(111)", "note": "MoH2Cp2* has a ring that lies on the slab, and holds its Mo by only one carbon, so it's well on the way to splitting. MoHCp2* has a ring that lies on the slab, and holds its Mo by only one carbon, so it's well on the way to splitting.", "rev-vdW-DF2": 0.04, "r²SCAN+rVV10": -0.02, "optB88-vdW": -0.1, "RPBE": -0.24}, {"member": "Mo(321)", "note": "MoH2Cp2* has a ring that lies on the slab, and holds its Mo by only one carbon, so it's well on the way to splitting. MoHCp2* has a ring that lies on the slab, and holds its Mo by only one carbon, so it's well on the way to splitting.", "rev-vdW-DF2": -1.11, "r²SCAN+rVV10": -1.23, "optB88-vdW": -1.01, "RPBE": -0.83}, {"member": "Mo₃Si(110)", "rev-vdW-DF2": -0.1, "r²SCAN+rVV10": -0.23, "optB88-vdW": -0.03, "RPBE": -0.06}, {"member": "Mo₅Si₃(110)", "note": "MoH2Cp2* is taken as it lands from the gas, with no full bond from its Mo to the slab. A form with one may be much lower, and may be the one in which it lands on another face.", "rev-vdW-DF2": -0.84, "r²SCAN+rVV10": -0.91, "optB88-vdW": -0.7, "RPBE": -0.79}, {"member": "hexagonal MoSi₂(10-11)", "note": "MoH2Cp2* is taken as it lands from the gas, with no full bond from its Mo to the slab. A form with one may be much lower, and may be the one in which it lands on another face. MoHCp2* moves an atom of the slab by 0.9 Å, so it doesn't simply lie on the face as that was cut.", "rev-vdW-DF2": -1.12, "r²SCAN+rVV10": -1.46, "optB88-vdW": -0.89, "RPBE": -0.28}, {"member": "tetragonal MoSi₂(110)", "rev-vdW-DF2": 0.33, "r²SCAN+rVV10": 0.35, "optB88-vdW": 0.32, "RPBE": 0.31}, {"member": "tetragonal MoSi₂(112)", "rev-vdW-DF2": -0.91, "r²SCAN+rVV10": -1.05, "optB88-vdW": -0.89, "RPBE": -0.46}, {"member": "β-Mo₂N(001)", "note": "MoH2Cp2* has a ring that lies on the slab, and holds its Mo by only one carbon, so it's well on the way to splitting. MoHCp2* has a ring that lies on the slab, and holds its Mo by only one carbon, so it's well on the way to splitting.", "rev-vdW-DF2": 0.23, "r²SCAN+rVV10": 0.29, "optB88-vdW": 0.29, "RPBE": 0.34}], "agreement": {"margin": 0.05, "all methods but RPBE": {"on_each_member's_sign": {"agree": 7, "disagree": 0, "too_close_to_tell": 2}, "on_each_pair's_order": {"agree": 31, "disagree": 2, "too_close_to_tell": 3}}, "all methods": {"on_each_member's_sign": {"agree": 7, "disagree": 0, "too_close_to_tell": 2}, "on_each_pair's_order": {"agree": 26, "disagree": 5, "too_close_to_tell": 5}}, "r²SCAN+rVV10 against rev-vdW-DF2": {"on_each_member's_sign": {"agree": 8, "disagree": 0, "too_close_to_tell": 1}, "on_each_pair's_order": {"agree": 34, "disagree": 0, "too_close_to_tell": 2}, "mean_difference": -0.0889, "mean_absolute_difference_as_percent_of_the_mean_size": 19.7, "mean_absolute_difference_in_changes_between_members_as_percent_of_their_mean_size": 18.9}, "optB88-vdW against rev-vdW-DF2": {"on_each_member's_sign": {"agree": 7, "disagree": 0, "too_close_to_tell": 2}, "on_each_pair's_order": {"agree": 32, "disagree": 1, "too_close_to_tell": 3}, "mean_difference": 0.0533, "mean_absolute_difference_as_percent_of_the_mean_size": 16.0, "mean_absolute_difference_in_changes_between_members_as_percent_of_their_mean_size": 17.3}, "RPBE against rev-vdW-DF2": {"on_each_member's_sign": {"agree": 8, "disagree": 0, "too_close_to_tell": 1}, "on_each_pair's_order": {"agree": 27, "disagree": 4, "too_close_to_tell": 5}, "mean_difference": 0.162, "mean_absolute_difference_as_percent_of_the_mean_size": 42.6, "mean_absolute_difference_in_changes_between_members_as_percent_of_their_mean_size": 52.5}}}, {"quantity": "the barrier, as the rise from the reactants to the highest of them, the top and the products, in eV", "methods_and_checks": ["Plane-wave PAW DFT. rev-vdW-DF2 made the structures and vibrations, from starts that learned potentials proposed, and r²SCAN+rVV10, optB88-vdW and RPBE are single points on those structures. optB88-vdW is close kin to rev-vdW-DF2, so their agreement shows little, and RPBE has no dispersion, so it binds large fragments too weakly. A star marks what is adsorbed. Each fragment is alone in its cell on a clean face, where a film that grows is crowded and rough. Energies are electronic, with no zero-point energy unless they say so. Against 15 barriers of small molecules on Ru, Rh, Ir and NiAl, derived from measurements (three are those of functionals that match molecular beams, one of them RPBE), the mean absolute error was 0.41 eV (46% of the mean size) in rev-vdW-DF2, 0.50 (55%) in r²SCAN+rVV10, 0.35 (39%) in optB88-vdW and 0.16 (18%) in RPBE. On average rev-vdW-DF2 put the 7 from the gas 0.56 eV (77%) too low, the 5 splittings on the surface 0.29 eV (31%) too low and the 3 recombinations 0.28 eV (22%) too high. In rev-vdW-DF2, 29 differences between them of over 0.2 eV (0.87 on average) were 58% off, and 86% had the right sign. So rev-vdW-DF2 missed our pass mark (0.2 eV and 25%, with differences under 50% off and 85% right in sign). RPBE met it. Trends between faces are barely tested. No measured case had a halogen, a precursor or a large ligand, or was on Mo or a silicide. In all 26 whole reactions that were checked against tabulated enthalpies (of metal halides, carbonyls and RuO₄), all four methods put the way from the gaseous precursor to the film too far uphill, by a mean 1.6 to 1.9 eV a molecule (47% to 57% of the mean size). Their spread doesn't show this error, and how it's shared among the steps is unknown."], "members": [{"member": "Mo(110)", "note": "MoH2Cp2* has a ring that lies on the slab, and holds its Mo by only one carbon, so it's well on the way to splitting. MoHCp2* has a ring that lies on the slab, and holds its Mo by only one carbon, so it's well on the way to splitting. On PET-MAD the molecule broke as it landed in 19 of 64 tries, so it probably also has a faster way to split than this one.", "rev-vdW-DF2": 0.12, "r²SCAN+rVV10": 0.15, "optB88-vdW": 0.13, "RPBE": 0.16}, {"member": "Mo(111)", "note": "MoH2Cp2* has a ring that lies on the slab, and holds its Mo by only one carbon, so it's well on the way to splitting. MoHCp2* has a ring that lies on the slab, and holds its Mo by only one carbon, so it's well on the way to splitting. On PET-MAD the molecule broke as it landed in 13 of 112 tries, so it probably also has a faster way to split than this one.", "rev-vdW-DF2": 0.04, "r²SCAN+rVV10": 0.01, "optB88-vdW": 0.02, "RPBE": 0.01}, {"member": "Mo(321)", "note": "MoH2Cp2* has a ring that lies on the slab, and holds its Mo by only one carbon, so it's well on the way to splitting. MoHCp2* has a ring that lies on the slab, and holds its Mo by only one carbon, so it's well on the way to splitting. On PET-MAD the molecule broke as it landed in 18 of 112 tries, so it probably also has a faster way to split than this one.", "rev-vdW-DF2": 0.08, "r²SCAN+rVV10": 0.06, "optB88-vdW": 0.16, "RPBE": 0.1}, {"member": "Mo₃Si(110)", "r²SCAN+rVV10": 0.36, "optB88-vdW": 0.35, "RPBE": 0.25}, {"member": "Mo₅Si₃(110)", "note": "MoH2Cp2* is taken as it lands from the gas, with no full bond from its Mo to the slab. A form with one may be much lower, and may be the one in which it lands on another face.", "rev-vdW-DF2": 0.23, "r²SCAN+rVV10": 0.25, "optB88-vdW": 0.22, "RPBE": 0.0}, {"member": "hexagonal MoSi₂(10-11)", "note": "MoH2Cp2* is taken as it lands from the gas, with no full bond from its Mo to the slab. A form with one may be much lower, and may be the one in which it lands on another face. MoHCp2* moves an atom of the slab by 0.9 Å, so it doesn't simply lie on the face as that was cut.", "rev-vdW-DF2": 0.22, "r²SCAN+rVV10": 0.14, "optB88-vdW": 0.3, "RPBE": 0.3}, {"member": "tetragonal MoSi₂(110)", "rev-vdW-DF2": 0.34, "r²SCAN+rVV10": 0.37, "optB88-vdW": 0.34, "RPBE": 0.33}, {"member": "tetragonal MoSi₂(112)", "rev-vdW-DF2": 0.37, "r²SCAN+rVV10": 0.4, "optB88-vdW": 0.42, "RPBE": 0.55}, {"member": "β-Mo₂N(001)", "note": "MoH2Cp2* has a ring that lies on the slab, and holds its Mo by only one carbon, so it's well on the way to splitting. MoHCp2* has a ring that lies on the slab, and holds its Mo by only one carbon, so it's well on the way to splitting. On PET-MAD the molecule broke as it landed in 15 of 112 tries, so it probably also has a faster way to split than this one.", "rev-vdW-DF2": 0.46, "r²SCAN+rVV10": 0.45, "optB88-vdW": 0.46, "RPBE": 0.52}]}]}